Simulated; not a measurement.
{"formula": "SrIn3Bi2", "space_group": "C2/m", "property": "orbital make-up of the electronic states", "method": {"name": "r²SCAN+rVV10, with Löwdin's projections of the states", "program": "our DFT code", "known_error": "In our tests on 61 crystals, our DFT code and VASP agreed within 0.05 eV on a centre and 1 point on a share nine times in ten, but another choice of orbitals often changes a share by 10 to 60% of itself, and typically moves a centre by 0.1 eV, or by 0.3 for an early metal's d and 0.7 for a metal's p."}, "notes": ["Our DFT code projects the states on free atoms' orbitals, made orthogonal by Löwdin's method, and our own script averages over energy, so counts and shares are approximate.", "A shell's centre is the mean energy of the middle 80% of its filled states, over all its element's atoms, and its marks are the means around their 10% and 90% points. Its count includes its share of the bonds, so a formally empty shell has one too.", "Energies are from the Fermi level, and states are counted down to −17 eV. A shell may have gaps between its marks, so its centre is a mean and needn't be a level. Weight in a distant band can pull a mark far out, and the centre too.", "Densities of states are of both spins, and are converged to about 5%, except beside narrow peaks and in dips. Those at the Fermi level are averaged over about 0.1 eV, so beside a steep edge they take in its tail.", "The rest of the states lies in shells that aren't named, such as most elements' outer s, or in no orbital, as between the atoms. Most metals' empty p shells aren't projected on, so their neighbours' counts and shares take in part of that weight.", "The empty d shell of Sr is projected on for the shares, and not for the counts.", "The d shell of Sr is wide enough to take in part of the neighbours' states, so its weight at the Fermi level can be too high.", "These states are calculated without spin–orbit coupling, which would split Bi 6p and In 5p."], "structure": {"cell": {"a": 16.683, "b": 4.989, "c": 9.235, "beta": 99.53}, "sites": [["Sr", "4i", 0.1644, 0, 0.2927], ["In", "4i", 0.0788, 0, 0.9042], ["In", "4i", 0.3078, 0, 0.0009], ["In", "4i", 0.4001, 0, 0.442], ["Bi", "4i", 0.1921, 0, 0.6745], ["Bi", "4i", 0.4795, 0, 0.7646]], "relaxed_in": "r²SCAN+rVV10", "starting_structure": "a calculated one from the Alexandria database"}, "values": {"filled_shells": {"In 5s": {"electrons_per_atom": 1.4, "centre_eV": -4.99, "lower_mark_eV": -8.0, "upper_mark_eV": -1.3}, "In 5p": {"electrons_per_atom": 1.8, "centre_eV": null, "lower_mark_eV": null, "upper_mark_eV": -0.7}, "Bi 6s": {"electrons_per_atom": 1.7, "centre_eV": -10.92, "lower_mark_eV": -11.7, "upper_mark_eV": -6.4}, "Bi 6p": {"electrons_per_atom": 3.6, "centre_eV": -2.5, "lower_mark_eV": -5.7, "upper_mark_eV": -0.9}}, "states_at_the_fermi_level_per_eV_per_atom": 0.29, "mean_states_per_eV_per_atom_in_ranges_from_the_fermi_level": {"−1.5 to 0 eV": 0.46, "−0.3 to 0 eV": 0.3, "0 to 0.3 eV": 0.34, "0 to 1.5 eV": 0.44}, "shares_at_the_fermi_level_percent": {"In 5p": 39, "Bi 6p": 25, "In 5s": 17, "Sr 4d": 10, "Bi 6s": 3, "the rest": 5}, "states_at_the_fermi_level_per_eV_per_atom_of_its_element": {"Sr 4d": 0.18, "In 5s": 0.1, "In 5p": 0.22, "Bi 6s": 0.03, "Bi 6p": 0.22}}, "ground_state": {"method": "r²SCAN+rVV10", "program": "our DFT code", "energy_above_hull_meV_per_atom": 63, "magnetic_order": "none"}, "notes_on_the_results": {"notes": ["Part of In 5p lies far down, among the s bands, which pull its lower mark down to −9.8 eV, and can pull its centre too, which comes out at −3.35 eV, so neither is given as a value.", "Within 1.5 eV of the Fermi level the density of states, per eV and atom and averaged over about 0.1 eV, is highest (0.80) at −1.20 eV. Within 1.5 eV of the Fermi level it is lowest (0.23) at −0.65 eV."]}, "run_times": {"this_property": ["Our DFT code, r²SCAN+rVV10 single point with density of states, 2 runs (12 atoms, 256 k-points, 1,568-point k-mesh for the density of states): 1.7 to 1.9 min each on 16 vCPUs (AMD EPYC).", "Of these, the runs added for the analysis of the shells (methods run: r²SCAN+rVV10) used 27 vCPU-minutes.", "Of these, the runs added for the analysis of the Fermi level (methods run: r²SCAN+rVV10) used 31 vCPU-minutes.", "A calculation may also rest on runs that weren't added for it."]}}